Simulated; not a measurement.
{"formula": "TlCuI2Br6", "space_group": "P-1", "property": "orbital make-up of the electronic states", "method": {"name": "r²SCAN+rVV10, with Löwdin's projections of the states", "program": "our DFT code", "known_error": "In our tests on 61 crystals, our DFT code and VASP agreed within 0.05 eV on a centre and 1 point on a share nine times in ten, but another choice of orbitals often changes a share by 10 to 60% of itself, and typically moves a centre by 0.1 eV, or by 0.3 for an early metal's d and 0.7 for a metal's p."}, "notes": ["Our DFT code projects the states on free atoms' orbitals, made orthogonal by Löwdin's method, and our own script averages over energy, so counts and shares are approximate.", "A shell's centre is the mean energy of the middle 80% of its filled states, over all its element's atoms, and its marks are the means around their 10% and 90% points. Its count includes its share of the bonds, so a formally empty shell has one too.", "The shares of the highest filled and the lowest empty state are means over any states that are degenerate with them. Those within 0.3 eV can differ, since a flatter band nearby can outweigh that state.", "The rest of the states lies in shells that aren't named, such as most elements' outer s, or in no orbital, as between the atoms. Most metals' empty p shells aren't projected on, so their neighbours' counts and shares take in part of that weight.", "These states are calculated without spin–orbit coupling, which would split Br 4p, I 5p and Tl 6p, and could mix or swap the make-up of the band edges.", "The remaining notes are on the crystal's structure and ground state.", "Without a U, the gap in r²SCAN+rVV10 of a compound with moments on an open d shell can be several times too narrow.", "r²SCAN+rVV10 can choose the wrong magnetic order, or give one to a crystal that really has none."], "structure": {"cell": {"a": 6.19, "b": 7.364, "c": 8.263, "alpha": 104.22, "beta": 114.19, "gamma": 101.53}, "sites": [["Tl", "1a", 0, 0, 0], ["Cu", "1g", 0, 0.5, 0.5], ["I", "2i", 0.3233, 0.7375, 0.1698], ["Br", "2i", 0.1128, 0.775, 0.403], ["Br", "2i", 0.1993, 0.3036, 0.3712], ["Br", "2i", 0.4901, 0.7269, 0.914]], "relaxed_in": "r²SCAN+rVV10", "starting_structure": "a calculated one from the Alexandria database"}, "values": {"filled_shells": {"Tl 6s": {"electrons_per_atom": 1.6, "centre_eV": -4.86, "lower_mark_eV": -6.8, "upper_mark_eV": -0.5}, "Tl 6p": {"electrons_per_atom": 1.2, "centre_eV": null, "lower_mark_eV": null, "upper_mark_eV": -1.6}, "Cu 3d": {"electrons_per_atom": 9.5, "centre_eV": -2.56, "lower_mark_eV": -4.0, "upper_mark_eV": -1.3}, "I 5p": {"electrons_per_atom": 4.7, "centre_eV": -2.61, "lower_mark_eV": -5.4, "upper_mark_eV": -0.7}, "Br 4p": {"electrons_per_atom": 5.3, "centre_eV": -2.53, "lower_mark_eV": -4.9, "upper_mark_eV": -1.0}}, "shares_within_0.3_eV_of_the_valence_band_top_percent": {"Br 4p": 43, "I 5p": 27, "Tl 6s": 20, "Cu 3d": 8, "the rest": 2}, "shares_within_0.3_eV_of_the_conduction_band_bottom_percent": {"Br 4p": 46, "I 5p": 17, "Tl 6s": 17, "Cu 3d": 16, "Tl 6p": 1, "the rest": 3}, "shares_of_the_highest_filled_state_percent": {"Br 4p": 44, "I 5p": 29, "Tl 6s": 19, "Cu 3d": 5, "the rest": 3}, "shares_of_the_lowest_empty_state_percent": {"Br 4p": 41, "I 5p": 23, "Tl 6s": 17, "Cu 3d": 14, "Tl 6p": 2, "the rest": 3}}, "ground_state": {"method": "r²SCAN+rVV10", "program": "our DFT code", "energy_above_hull_meV_per_atom": 73, "magnetic_order": "antiferromagnetic"}, "notes_on_the_results": {"notes": ["Part of Tl 6p lies far down, among the s bands, which pull its lower mark down to −15.1 eV, and can pull its centre too, which comes out at −5.93 eV, so neither is given as a value.", "Energies are from the valence-band top, and states are counted down to −12 eV, or −17 for Tl 6s, Tl 6p, I 5p and Br 4p. A shell may have gaps between its marks, so its centre is a mean and needn't be a level. Weight in a distant band can pull a mark far out, and the centre too."]}, "run_times": {"this_property": ["Our DFT code, r²SCAN+rVV10 single point with density of states (20 atoms, 100 k-points, 336-point k-mesh for the density of states, spin-polarised): 1.9 min on 16 vCPUs (AMD EPYC)."]}}